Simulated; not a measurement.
{"fragment": "Al(N(CH3)2)2Cp", "formula": "AlC9H17N2", "abbreviations": {"Cp": "cyclopentadienyl, C5H5"}, "face": "θ-CuAl₂(001)", "about": "Part of a network of reactions for the thermal atomic layer deposition of CuAl2 on itself. The slab was cut from the crystal at rev-vdW-DF2's lattice (a = 6.044, c = 4.870 Å), and is 7.1 Å thick, with its lowest 55% of atoms held and Al outermost. In rev-vdW-DF2 it had the lowest surface energy of 29 endings of 9 low-index faces that aren't polar, each in its smallest cell, at chemical potentials midway between those of the film's equilibria with its two neighbouring solids. In rev-vdW-DF2's tests of this slab with Cl, CO and an adatom, a finer k-mesh than the energies' moved an energy of adsorption by up to 0.07 eV (5.8%), a wider cell (where the site was the same) by 0.02 eV (1.8%), and more held layers by 0.10 eV (8.0%), where the percentages are of those energies' mean size. The film is taken to be this form of the crystal, though it may grow in another, or be amorphous.", "method": "Plane-wave PAW DFT. rev-vdW-DF2 made the structures and vibrations, from starts that learned potentials proposed, and r²SCAN+rVV10, optB88-vdW and RPBE are single points on those structures. optB88-vdW is close kin to rev-vdW-DF2, so their agreement shows little, and RPBE has no dispersion, so it binds large fragments too weakly. A star marks what is adsorbed. Each fragment is alone in its cell on a clean face, where a film that grows is crowded and rough. Energies are electronic, with no zero-point energy unless they say so. The slab is Al80Cu30, with its lowest 60 atoms held, in a cell of 1.83 nm² by 27.5 Å, with a dipole correction. Its k-mesh is 2×2 shifted for structures and 3×3 for energies, which are extrapolated from a Gaussian smearing of 0.2 eV. Each energy had a search for lower electronic states. rev-vdW-DF2's also tested for a magnet, and the other methods have spin only where it found one. Free molecules and solids were relaxed in rev-vdW-DF2 too, in cells and meshes of their own, and each method has one cutoff for them and the slab. Atoms count as bonded within 1.22 times the sum of their covalent radii plus 0.1 Å, and hollows of different stacking aren't told apart. Wavenumbers are with the slab held still, so by the reduced mass the stretch of a bond to one of its atoms is too low, by up to about half where that atom is much the lighter.", "search": "The learned potential PET-MAD relaxed 112 starts, which were made by docking it at random sites. It then tried 96 changes to the lowest. Another learned potential relaxed 144 more starts. DFT relaxed 4 of the proposed structures.", "known_errors": ["Against 9 binding energies of H, O and small molecules on Ru, Rh and Ir, derived from measurements, the mean absolute error was 0.33 eV (29% of the mean size) in rev-vdW-DF2, 0.49 (43%) in r²SCAN+rVV10, 0.33 (29%) in optB88-vdW and 0.29 (25%) in RPBE. In rev-vdW-DF2, all of them were too strong. RPBE's error is mostly that of NH₃ and two alkanes, which it binds too weakly or not at all. In rev-vdW-DF2, 7 differences between them of over 0.2 eV (0.61 on average) were 25% off, and 100% had the right sign. So rev-vdW-DF2 missed our pass mark (0.2 eV and 25%, with differences under 50% off and 85% right in sign). Trends between faces are barely tested. No measured case had a halogen, a precursor or a large ligand, or was on Mo or a compound.", "In all 26 whole reactions that were checked against tabulated enthalpies (of metal halides, carbonyls and RuO₄), all four methods put the way from the gaseous precursor to the film too far uphill, by a mean 1.6 to 1.9 eV a molecule (47% to 57% of the mean size). Their spread doesn't show this error, and how it's shared among the steps is unknown.", "A random 75 early fragments were searched again, about three times as hard and from another seed. In rev-vdW-DF2 that found a state over 0.1 eV lower (3% of a mean formation energy) in 6 of them, by at most 0.8 eV. The larger ones among them had had about 50 to 65 starts on PET-MAD, where later ones have 112."], "first_starts_that_became_something_else_on_PET-MAD": {"Al(N(CH3)2)2* + (Cp)*": 1}, "adsorption_energy_eV": {"reaction": "Al(N(CH3)2)2Cp(g) → Al(N(CH3)2)2(Cp)*", "rev-vdW-DF2": -2.61, "r²SCAN+rVV10": -2.79, "optB88-vdW": -2.74, "RPBE": -0.99, "range": "1.80 eV, 79% of their mean size (0.18 eV without RPBE)", "signs": "agree"}, "formation_energy_eV": {"reaction": "Al(solid) + 9 CH4(g) + 2 NH3(g) → Al(N(CH3)2)2(Cp)* + 12.5 H2(g)", "rev-vdW-DF2": 6.62, "r²SCAN+rVV10": 7.66, "optB88-vdW": 6.18, "RPBE": 9.97, "range": "3.79 eV, 50% of their mean size (1.48 eV without RPBE)", "signs": "agree"}, "desorption": {"about": "Whole, by detailed balance with an ideal gas, assuming that every collision sticks with no barrier, on 15 sites a nm². It may react sooner. The adsorbate's atoms vibrate harmonically on a rigid slab, with imaginary modes and those under 50 cm⁻¹ raised to that, which understates the entropy of what is loosely bound.", "°C": [200, 300, 400], "rev-vdW-DF2_zero_point_change_on_adsorbing_eV": 0.07, "free_energy_of_adsorption_at_10_Pa_eV": {"rev-vdW-DF2": [-0.95, -0.62, -0.29], "r²SCAN+rVV10": [-1.13, -0.8, -0.47], "optB88-vdW": [-1.08, -0.75, -0.42], "RPBE": [0.66, 0.99, 1.32]}, "log10_rate_constant_per_s": {"rev-vdW-DF2": [-6.3, -1.7, 1.5], "r²SCAN+rVV10": [-8.3, -3.3, 0.2], "optB88-vdW": [-7.7, -2.8, 0.6], "RPBE": [10.8, 12.5, 13.6], "range": [19.1, 15.8, 13.4], "range_without_RPBE": [2.0, 1.6, 1.3]}}, "in_rev-vdW-DF2": {"bonded": "Al to 3 Al; N to 1 Al (×2)", "bonds_to_the_slab_Å": {"Al1–Al(s)": [2.65, 2.85, 3.11], "N6–Al(s)": [2.02], "N15–Al(s)": [2.05]}, "own_bonds_Å": {"Al1–N6": 1.96, "C2–N6": 1.48, "N6–C7": 1.49, "Al1–N15": 1.97, "C11–N15": 1.49, "N15–C16": 1.48, "Al1–C22": 2.05, "C20–C22": 1.47, "C22–C24": 1.47, "C24–C26": 1.38, "C20–C28": 1.38, "C26–C28": 1.44}, "bader_charge_e": "not given, as its basins were doubtful", "work_function_eV": {"clean": 4.06, "with_it": 3.73}, "largest_move_of_a_slab_atom_Å": 0.58, "wavenumbers_cm-1": "44 52 64 77 81 98 133 151 161 171 196 206 214 228 234 244 250 291 318 329 357 372 414 434 463 524 534 580 650 684 728 808 818 831 864 876 881 893 964 986 1005 1009 1036 1069 1070 1074 1082 1089 1106 1133 1136 1196 1198 1213 1287 1377 1382 1383 1404 1405 1407 1412 1420 1427 1431 1436 1446 1451 1462 1506 2881 2890 2902 2911 2948 2959 2966 2969 2994 3000 3005 3014 3035 3094 3101 3114 3125", "poses_and_their_eV_above_it_on_the_structures_mesh": [["Al to 3 Al; N to 1 Al (×2)", 0.0], ["Al to 2 Al and 1 Cu; N to 1 Al (×2); C to 1 Al (×4)", 0.22], ["Al to 2 Al and 1 Cu; N to 1 Al (×2); C to 1 Al (×2)", 0.34]], "structure_Å": "Al1 0.00 0.00 2.32; C2 -0.81 -2.79 3.07; H3 0.07 -3.27 2.62; H4 -0.60 -2.57 4.13; H5 -1.63 -3.52 3.02; N6 -1.18 -1.56 2.33; C7 -2.54 -1.18 2.81; H8 -2.85 -0.22 2.37; H9 -3.27 -1.94 2.52; H10 -2.53 -1.07 3.90; C11 2.72 0.55 2.79; H12 2.44 1.49 2.29; H13 3.78 0.35 2.57; H14 2.61 0.67 3.88; N15 1.88 -0.58 2.30; C16 2.31 -1.78 3.05; H17 1.98 -1.74 4.10; H18 1.91 -2.69 2.59; H19 3.41 -1.86 3.03; C20 -0.14 0.60 5.04; H21 0.75 0.10 5.41; C22 -0.22 1.40 3.81; H23 0.61 2.07 3.55; C24 -1.58 1.95 3.79; H25 -1.96 2.63 3.03; C26 -2.26 1.46 4.88; H27 -3.31 1.66 5.11; C28 -1.38 0.62 5.64; H29 -1.66 0.08 6.55; Al(s) -1.13 -1.68 0.31; Al(s) 2.20 -0.85 0.29; Al(s) -0.19 1.10 -0.08"}, "run_times": ["a search for a fragment's poses with the learned potential PET-MAD (139 atoms): 1,414 s on 16 vCPUs (AMD EPYC).", "relaxations with a learned potential, and not DFT (139 atoms): 35 s on one shared H100.", "rev-vdW-DF2 relaxation of a slab, 5 runs (110 to 139 atoms): 31 to 782 s each on 16 vCPUs (AMD EPYC, Intel Xeon).", "rev-vdW-DF2 single point on a slab, with a search for lower electronic states, 3 runs (110 to 139 atoms): 26 to 354 s each on 16 vCPUs (AMD EPYC, Intel Xeon).", "r²SCAN+rVV10 single point on a slab, with a search for lower electronic states, 2 runs (110 to 139 atoms): 165 to 203 s each on 16 vCPUs (AMD EPYC).", "optB88-vdW single point on a slab, with a search for lower electronic states, 2 runs (110 to 139 atoms): 61 to 374 s each on 16 vCPUs (AMD EPYC, Intel Xeon).", "RPBE single point on a slab, with a search for lower electronic states, 2 runs (110 to 139 atoms): 47 to 204 s each on 16 vCPUs (AMD EPYC, Intel Xeon).", "rev-vdW-DF2 force constants of an adsorbate by finite differences in the DFT code, 5 runs (139 atoms): 934 to 1,953 s each on 16 vCPUs (AMD EPYC, Intel Xeon)."]}